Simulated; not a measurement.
{"formula": "Sr2Mg4Au3Zn", "space_group": "P-4m2", "property": "electric field gradients and quadrupole couplings", "method": {"name": "r²SCAN", "program": "dft", "known_error": "These runs use's own PAW data, which differ from the ground state's."}, "notes": ["The gradients are for atoms at rest. Vzz is the tensor's principal value of largest size. A coupling is the size of eQVzz/h, for the isotope's tabulated quadrupole moment Q (Stone, IAEA, INDC(NDS)-0833, 2021). A site's number counts its element's sites in the structure's order.", "Spin–orbit coupling is left out, which can move the gradients at and beside Au. In our tests it moved some heavy elements' by next to nothing, and Bi's in Bi₂Se₃ by over half."], "caution": "Some of these results are doubtful; see the notes after them.", "values": {"sites": {"Sr": {"Vzz_1e21_V_per_m2": 1.29, "asymmetry": 0.1, "isotope": "87Sr", "quadrupole_coupling_size_MHz": 9.54, "highest_NQR_line_MHz": 1.59}, "Mg1": {"Vzz_1e21_V_per_m2": 0.74, "asymmetry": 0.0, "isotope": "25Mg", "quadrupole_coupling_size_MHz": 3.57, "highest_NQR_line_MHz": 1.07}, "Mg2": {"Vzz_1e21_V_per_m2": 0.61, "asymmetry": 0.0, "isotope": "25Mg", "quadrupole_coupling_size_MHz": 2.94, "highest_NQR_line_MHz": 0.882}, "Mg3": {"Vzz_1e21_V_per_m2": 0.46, "asymmetry": 0.79, "isotope": "25Mg", "quadrupole_coupling_size_MHz": 2.23, "highest_NQR_line_MHz": 0.611}, "Au1": {"Vzz_1e21_V_per_m2": 13.6, "asymmetry": 0.0, "Vzz_axis": "along c", "isotope": "197Au", "quadrupole_coupling_size_MHz": 179, "highest_NQR_line_MHz": 89.7}, "Au2": {"Vzz_1e21_V_per_m2": -4.97, "asymmetry": 0.27, "Vzz_axis": "along c (towards a neighbouring Mg)", "isotope": "197Au", "quadrupole_coupling_size_MHz": 65.7, "highest_NQR_line_MHz": 33.3}, "Zn": {"Vzz_1e21_V_per_m2": null}}}, "structure": {"cell": {"a": 4.697, "c": 10.844}, "sites": [["Sr", "2g", 0, 0.5, 0.2623], ["Mg", "1a", 0, 0, 0], ["Mg", "1b", 0.5, 0.5, 0], ["Mg", "2g", 0, 0.5, 0.6206], ["Au", "1c", 0.5, 0.5, 0.5], ["Au", "2g", 0, 0.5, 0.8671], ["Zn", "1d", 0, 0, 0.5]], "relaxed_in": "r²SCAN", "starting_structure": "a calculated one from the Alexandria database"}, "ground_state": {"method": "r²SCAN", "program": "dft", "energy_above_hull_meV_per_atom": 67, "magnetic_order": "none"}, "notes_on_the_results": {"notes": ["In 10²¹ V/m², Vzz comes out as −0.08 (asymmetry 0.00) at Zn. That isn't given as a value, since it changes much with the k-points.", "By Löwdin's projections in the DFT code, Au1's d orbitals hold 9.80 electrons, and dxy + dx²−y² − (dxz + dyz)/2 − dz² is +0.01, with z along the axis of Vzz; Au2's d orbitals hold 9.81 electrons, and dxy + dx²−y² − (dxz + dyz)/2 − dz² is 0.00, with z along the axis of Vzz. These counts move charge from anions to cations, so they compare only between sites with like neighbours, and to about 0.03 electron. A positive imbalance makes Vzz more positive, but uneven p orbitals, which aren't counted, often outweigh it.", "The gradient at Au1 and Au2 is less sure than the known error says. Those of linear gold(I) were 11 to 38% too small, and those of square-planar gold(III) up to 1.9 mm/s off, most of all where the measured one is near zero.", "At Sr, Mg1, Mg2 and Mg3, a coarser mesh of k-points may change the gradient by up to a quarter, or by 0.04 × 10²¹ V/m² where it is small."]}, "run_times": {"this_property": ["r²SCAN single point with electric field gradients (10 atoms, 1,620 k-points): 2.0 min on 4 vCPUs (Intel Xeon).", "r²SCAN single point with electric field gradients on a coarser k-mesh as a check (10 atoms, 768 k-points): 50 s on 4 vCPUs (Intel Xeon).", "r²SCAN single point (10 atoms, 384 k-points): 40 s on 4 vCPUs (AMD EPYC).", "Together these used 14 vCPU-minutes."]}}